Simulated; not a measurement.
{"formula": "Rb3HI2", "space_group": "P-3m1", "property": "effective masses", "method": {"name": "r²SCAN+rVV10 without spin–orbit coupling or phonons, as the bare bands' conductivity masses, averaged over each edge's carriers at 300 K", "program": "The DFT code and BoltzTraP2 26.3.1", "known_error": "We have no test on bands as narrow as its holes', whose masses depend strongly on the functional, and whose real carriers often hop as small polarons, while in our tests the electrons' masses of 12 semiconductors were 8% off HSE06's."}, "notes": ["A carrier's mass is the harmonic mean over directions.", "The distance to the next band is the least at one k-point, among the states within 0.1 eV of the edge.", "Values are capped at 50 mₑ. A heavier mass is only rough, and the interpolation's noise can make it far too light.", "The remaining notes are on the crystal's structure and ground state.", "The gap in r²SCAN+rVV10 is typically 20 to 30% too narrow, by our tests."], "values": {"electron_mass_mₑ": 0.44, "electron_masses_by_direction_mₑ": {"in the ab plane": 0.49, "along c": 0.37}, "electron_density_of_states_mass_mₑ": 0.43, "effective_density_of_conduction_states_at_300_K_per_cm3": 7.1e+18, "conduction_bottom_at": "A", "distance_to_the_next_conduction_band_eV": 1.06, "hole_mass_mₑ": 11, "hole_masses_by_direction_mₑ": {"in the ab plane": 7.5, "along c": "over 50"}, "hole_density_of_states_mass_mₑ": 14, "effective_density_of_valence_states_at_300_K_per_cm3": 1.3e+21, "valence_top_at": "H", "distance_to_the_next_valence_band_eV": 0.96}, "structure": {"cell": {"a": 4.853, "c": 12.091}, "sites": [["Rb", "1a", 0, 0, 0], ["Rb", "2d", "1/3", "2/3", 0.3743], ["H", "1b", 0, 0, 0.5], ["I", "2d", "1/3", "2/3", 0.8127]], "relaxed_in": "r²SCAN+rVV10", "starting_structure": "a calculated one from the Open Quantum Materials Database"}, "ground_state": {"method": "r²SCAN+rVV10", "program": "dft", "energy_above_hull_meV_per_atom": 38, "magnetic_order": "none"}, "notes_on_the_results": {"notes": ["Holes, whose edge lies at H: 7.55 mₑ in the ab plane and 760 along c, with a harmonic mean of 11.3. Their density-of-states mass, with all bands and valleys, is 14.1 mₑ. At the edge's own wavevector, the next band lies 1.46 eV lower. Among the states within 0.1 eV of the edge, that vertical distance falls to about 0.96 eV."]}, "run_times": {"this_property": ["r²SCAN+rVV10 single point with band energies, 3 runs (6 atoms, 50 k-points): from 3 s (bands at 1 k-point) to 16 s (bands at 31 k-points) on 4 vCPUs (Intel Xeon), summing to 34 s.", "r²SCAN+rVV10 single point with band energies, 4 runs (6 atoms, 50 k-points): from 6 s (bands at 172 k-points) to 13 s (bands at 320 k-points) on 16 vCPUs (Intel Xeon), summing to 34 s.", "BoltzTraP2, band interpolation and Boltzmann transport (6 atoms, 2 bands, 294 irreducible k-points): 11 s on 4 vCPUs (AMD EPYC).", "Together these used 12 vCPU-minutes."]}}